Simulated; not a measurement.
{"formula": "FeRhGa2", "space_group": "P4/mmm", "property": "Bader charges", "method": {"name": "r²SCAN, with Bader's analysis of the density", "program": "our DFT code", "known_error": "In our tests on over 100 crystals, our DFT code's and VASP's mean charges of an element differed by 0.01 e in the median, and by about 0.3 e at most, in perchlorates, where our DFT code's match a calculation with all the electrons."}, "notes": ["A Bader charge is not an oxidation state: in a salt it's usually smaller, and in an alloy it also counts how the atoms share the space.", "Our own script averages the atoms' charges, and gives any maximum of the density on a bond between two like atoms of a non-metal or metalloid to those atoms.", "Electrons between the atoms, as in an electride, count as an atom's unless the density has a maximum there.", "The remaining notes are on the crystal's structure and ground state.", "r²SCAN puts the magnetic metals Cr, Fe and Co too low in energy beside many of their compounds, so one that has been made can seem unstable, most of all where that element is among its competing phases.", "r²SCAN can give a metal moments that are too large, or that the real one lacks, and can choose the wrong order."], "caution": "The crystal's structure or ground state is in some doubt; see the notes after the results.", "structure": {"cell": {"a": 2.893, "c": 6.316}, "sites": [["Fe", "1a", 0, 0, 0], ["Rh", "1b", 0, 0, 0.5], ["Ga", "2h", 0.5, 0.5, 0.2488]], "relaxed_in": "r²SCAN", "starting_structure": "a calculated one from the Alexandria database"}, "values": {"mean_charges_e": {"Fe": 0.02, "Rh": -0.7, "Ga": 0.34}, "mean_basin_volumes_Å3": {"Fe": 12.5, "Rh": 16.1, "Ga": 12.1}}, "ground_state": {"method": "r²SCAN", "program": "our DFT code", "energy_above_hull_meV_per_atom": 116, "magnetic_order": "antiferromagnetic"}, "notes_on_the_results": {"notes": ["The remaining notes are on the crystal's structure and ground state.", "Another structure of this formula, one built by analogy with a form of RuRhGa₂, in space group I4/mmm, lies 7 meV per atom below the crystal."]}, "run_times": {"this_property": ["Our DFT code, r²SCAN single point with Bader charges (8 atoms, 810 k-points, spin-polarised): 33 s on 4 vCPUs (AMD EPYC)."]}}